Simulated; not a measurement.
{"formula": "MnPd3Al2", "space_group": "P4/mmm", "property": "Bader charges", "method": {"name": "r²SCAN, with Bader's analysis of the density", "program": "our DFT code", "known_error": "In our tests on over 100 crystals, our DFT code's and VASP's mean charges of an element differed by 0.01 e in the median, and by about 0.3 e at most, in perchlorates, where our DFT code's match a calculation with all the electrons."}, "notes": ["Sites are numbered by element in the order of the structure's list, and are given only where an element's atoms differ by 0.05 e or more.", "A Bader charge is not an oxidation state: in a salt it's usually smaller, and in an alloy it also counts how the atoms share the space.", "Our own script averages the atoms' charges, and gives any maximum of the density on a bond between two like atoms of a non-metal or metalloid to those atoms.", "Electrons between the atoms, as in an electride, count as an atom's unless the density has a maximum there.", "The remaining notes are on the crystal's structure and ground state.", "r²SCAN can give a metal moments that are too large, or that the real one lacks, and can choose the wrong order."], "values": {"mean_charges_e": {"Mn": 0.8, "Pd": -1.52, "Al": 1.87}, "charges_of_unlike_sites_e": {"Pd1": -1.76, "Pd2": -1.39}, "mean_basin_volumes_Å3": {"Mn": 12.1, "Pd": 20.8, "Al": 6.3}}, "structure": {"cell": {"a": 2.997, "c": 9.672}, "sites": [["Mn", "1a", 0, 0, 0], ["Pd", "1d", 0.5, 0.5, 0.5], ["Pd", "2h", 0.5, 0.5, 0.1831], ["Al", "2g", 0, 0, 0.3369]], "relaxed_in": "r²SCAN", "starting_structure": "a calculated one from the Alexandria database"}, "ground_state": {"method": "r²SCAN", "program": "our DFT code", "energy_above_hull_meV_per_atom": 18, "magnetic_order": "antiferromagnetic"}, "run_times": {"this_property": ["Our DFT code, r²SCAN single point with Bader charges (12 atoms, 512 k-points, spin-polarised): 17 s on 16 vCPUs (AMD EPYC)."]}}